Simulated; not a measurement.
{"formula": "K3Pu2ZrTe6", "space_group": "C2/m", "property": "effective masses", "method": {"name": "r²SCAN+rVV10 without spin–orbit coupling or phonons, as the bare bands' conductivity masses, averaged over each edge's carriers at 300 K", "program": "The DFT code and BoltzTraP2 26.3.1"}, "notes": ["A carrier's mass is the harmonic mean over directions.", "The distance to the next band is the least at one k-point, among the states within 0.1 eV of the edge.", "The masses are averaged over magnetic domains.", "The moments are held in their order, which a real crystal may have lost at 300 K. Another order, even of nearly the same energy, can halve or double a heavy mass.", "Values are capped at 50 mₑ. A heavier mass is only rough, and the interpolation's noise can make it far too light.", "In reality an actinide's 5f bands are much changed by spin–orbit coupling and by correlation, which are left out, so the figures for any edge that is made of them are only a rough guide.", "The remaining notes are on the crystal's structure and ground state.", "A partly filled 5f shell has several states in r²SCAN, and a calculation can end in one that is up to 0.1 eV per atom above the lowest, with another gap and another ranking of the magnetic orders.", "r²SCAN+rVV10 can choose the wrong magnetic order, or give one to a crystal that really has none."], "caution": "Some of these results are doubtful; see the notes after them.", "values": {"electron_mass_mₑ": 3.9, "electron_masses_by_direction_mₑ": {"along b": 2.5, "at 5° from a": 3.1, "at 5° from the normal to the ab plane": 20}, "electron_density_of_states_mass_mₑ": 5.3, "effective_density_of_conduction_states_at_300_K_per_cm3": 3e+20, "distance_to_the_next_conduction_band_of_its_spin_eV": 0.01, "hole_mass_mₑ": 24, "hole_masses_by_direction_mₑ": {"along b": 14, "at 8° from the normal to the ab plane": 28, "at 8° from a": "over 50"}, "hole_density_of_states_mass_mₑ": 11, "effective_density_of_valence_states_at_300_K_per_cm3": 9.7e+20, "distance_to_the_next_valence_band_of_its_spin_eV": 0.29}, "structure": {"cell": {"a": 7.69, "b": 13.462, "c": 8.522, "beta": 107.93}, "sites": [["K", "2a", 0, 0, 0], ["K", "4g", 0, 0.327, 0], ["Pu", "4h", 0, 0.1641, 0.5], ["Zr", "2d", 0, 0.5, 0.5], ["Te", "4i", 0.2569, 0, 0.7149], ["Te", "8j", 0.227, 0.3424, 0.7106]], "relaxed_in": "r²SCAN+rVV10", "starting_structure": "a calculated one from the Alexandria database"}, "ground_state": {"method": "r²SCAN+rVV10", "program": "dft", "energy_above_hull_meV_per_atom": 3, "magnetic_order": "antiferromagnetic"}, "notes_on_the_results": {"notes": ["Holes: 14.2 mₑ along b, 27.5 at 8° from the normal to the ab plane and 53 at 8° from a, with a harmonic mean of 23.9. Their density-of-states mass, with all bands and valleys, is 11.4 mₑ. At the edge's own wavevector, the next band of its spin lies 0.39 eV lower. Among the states within 0.1 eV of the edge, that vertical distance falls to about 0.29 eV.", "The gap of these bands, 0.23 eV, is well under HSE06's, 0.59, so their edges may be other states than the real ones, or have other shapes.", "The magnetic cell is twice as large as the crystal's primitive cell. That folds the bands, so the next band can be the same one, brought from another wavevector.", "The remaining notes are on the crystal's structure and ground state.", "The ground state's moments on plutonium are the spins alone, without the orbital moments that spin–orbit coupling brings. The real moments on plutonium, and their order, may be quite different, or they may vanish.", "In its magnetic order, a distortion strains the crystal by up to 1.1% and shifts atoms by up to 0.04 Å, which is averaged out in the structure that is given.", "The ground state's band edges weren't searched for again with spin–orbit coupling, so its gap with that may be too wide.", "Calculated moments can open a gap as narrow as this crystal's in one that is really a metal, as r²SCAN's do in TaSe₂, though a real gap may also be wider."], "on_the_method": {"known_error": "We have no test on magnets or on bands as narrow as its electrons' and holes', whose masses depend strongly on the functional, and whose real carriers often hop as small polarons."}}, "run_times": {"this_property": ["r²SCAN+rVV10 single point with band energies, 7 runs (24 atoms, 60 k-points, spin-polarised): from 41 min (bands at 42 k-points) to 64 min (bands at 33 k-points) on 16 vCPUs (Intel Xeon), summing to 5.6 h.", "BoltzTraP2, band interpolation and Boltzmann transport (24 atoms, 22 bands, 598 irreducible k-points): 35 s on 4 vCPUs (AMD EPYC).", "Together these used 89 vCPU-hours."]}}